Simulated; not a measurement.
{"formula": "Ti2NiRuSb2", "space_group": "I-42d", "property": "Pockels effect", "method": {"name": "r²SCAN perturbation theory for χ⁽²⁾, the Raman tensors, the Born charges and the vibrations at Γ, in a clamped cell at 0 K and at low optical frequency", "program": "The DFT code, with our own scripts for combining those by Veithen, Gonze and Ghosez's formula", "known_error": "In our tests on three crystals whose gaps in r²SCAN are under 1.5 eV, CdSe's r was 0.9 times the measured one, GaAs's 1.4 times, and CuCl's had the wrong sign."}, "notes": ["r is in Voigt's notation, with x, y and z along a, b and c. Symmetry gives the entries that aren't listed, and all change sign in the inverted crystal.", "Each largest value is over all polarisations of the light and directions of the field. The field's sense, which isn't given, is the one that makes r positive, and its parts' signs follow that.", "A field E changes the refractive index n by −n³rE/2.", "The values leave out spin–orbit coupling."], "caution": "The crystal's structure or ground state is in some doubt; see the notes after the results.", "structure": {"cell": {"a": 6.019, "c": 12.003}, "sites": [["Ti", "8d", 0.2546, 0.25, 0.125], ["Ni", "4a", 0, 0, 0], ["Ru", "4b", 0, 0, 0.5], ["Sb", "8d", 0.7622, 0.25, 0.125]], "relaxed_in": "r²SCAN", "starting_structure": "a calculated one from the Open Quantum Materials Database"}, "values": {"largest_r_pm_per_V": 1.38, "largest_n3r_pm_per_V": 121, "largest_n3r_over_the_permittivity_along_the_field_pm_per_V": 4.11, "of_the_largest_r": {"light_polarised": "at θ = 58° from z and φ = 45° from x", "field": "at θ = 48° from z and φ = 45° from x", "electrons_part_pm_per_V": 0.17, "ions_part_pm_per_V": 1.21, "clamped_permittivity_along_the_field": 29.5, "vibrations_that_give_most": [{"frequency_cm-1": 244, "part_pm_per_V": 0.61, "kinetic_energy": "58% on Ti and 30% on Ru"}, {"frequency_cm-1": 241, "part_pm_per_V": 0.48, "kinetic_energy": "49% on Ti, 35% on Ni and 14% on Ru"}]}, "r_pm_per_V": {"r63": 1.28, "r41": 1.15}, "electrons_parts_pm_per_V": {"r63": 0.15, "r41": 0.15}, "ions_parts_pm_per_V": {"r63": 1.13, "r41": 1.0}, "refractive_indices_for_light_polarised": {"across c": 4.435, "along c": 4.454}}, "ground_state": {"method": "r²SCAN", "program": "dft", "energy_above_hull_meV_per_atom": 0, "magnetic_order": "none"}, "notes_on_the_results": {"notes": ["The electrons' response keeps r²SCAN's own gap, which is about 0.5 eV on its k-mesh, though a mesh can miss the band edges. The cell is clamped, as above its acoustic resonances, so the part that a piezoelectric strain adds is left out.", "The product n³r is largest for about the same light and field as r.", "The ratio of n³r to the clamped permittivity along the field is largest for about the same light and field as r.", "The remaining notes are on the crystal's structure and ground state.", "Without spin–orbit coupling, a narrow gap in r²SCAN of a compound of Sb, Te, Hg or Tl can be too wide as well as too narrow."]}, "run_times": {"this_property": ["r²SCAN DFPT Raman tensors and χ⁽²⁾ with their ground state (12 atoms, 4×4×4 k-mesh, 6×6×6 k-mesh for the density and further k-points of its own for the field's response): 3.2 min on 16 vCPUs (Intel Xeon).", "r²SCAN DFPT Γ-point phonons, permittivity and Born charges with their ground state (12 atoms, 200 k-points, further k-points of its own for the field's response): 89 s on 16 vCPUs (AMD EPYC).", "Together these used 75 vCPU-minutes."]}}